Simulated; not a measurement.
{"formula": "C3H4N4O2", "space_group": "P2_1/c", "property": "band gap", "method": {"name": "HSE06, without phonons or spin–orbit coupling, but for the values that name the coupling", "program": "dft", "known_error": "In our tests on crystals of molecules or rare-gas atoms, HSE06's gap was 2 to 4.6 eV narrower than our G₀W₀'s and 3.8 narrower than one measured band gap, though 0.3 above one edge of absorption."}, "notes": ["Coordinates of k are in the reciprocal axes of the conventional cell."], "values": {"band_gap_eV": 6.33, "gap_type": "direct", "valence_top_at": "zone-boundary point k = (0.5, 0, 0)", "conduction_bottom_at": "zone-boundary point k = (0.5, 0, 0)", "least_direct_gap_eV": 6.33, "band_gap_with_spin_orbit_eV": 6.33}, "structure": {"cell": {"a": 7.06, "b": 7.139, "c": 9.953, "beta": 102.38}, "sites": [["C", "4e", 0.0447, 0.1156, 0.1968], ["C", "4e", 0.1654, 0.0925, 0.3403], ["C", "4e", 0.3552, 0.1886, 0.3647], ["H", "4e", 0.0844, 0.1445, 0.4147], ["H", "4e", 0.1871, 0.5575, 0.8605], ["H", "4e", 0.2119, 0.5805, 0.4067], ["H", "4e", 0.4168, 0.2437, 0.1641], ["O", "4e", 0.0989, 0.1929, 0.1031], ["O", "4e", 0.1305, 0.5432, 0.3145], ["N", "4e", 0.3801, 0.6801, 0.5362], ["N", "4e", 0.3826, 0.6717, 0.6659], ["N", "4e", 0.4528, 0.2461, 0.2709], ["N", "4e", 0.4603, 0.2341, 0.4874]], "relaxed_in": "r²SCAN+rVV10", "starting_structure": "a measured one from the Crystallography Open Database"}, "ground_state": {"method": "r²SCAN+rVV10", "program": "dft", "energy_above_hull_meV_per_atom": 247, "band_gap_eV": 4.88, "magnetic_order": "none"}, "notes_on_the_results": {"notes": ["The conduction bands are as low at Γ, to within 0.01 eV.", "Spin–orbit coupling doesn't change the gap in r²SCAN on this structure, and so is taken not to change HSE06's.", "The remaining notes are on the crystal's structure and ground state.", "Its volume ends 5% smaller than in the measured structure from which it began. The calculation leaves out thermal and zero-point expansion."]}, "run_times": {"this_property": ["HSE06 single point with band energies (52 atoms, 12 k-points, bands at 6 k-points): 20 s on 16 vCPUs (AMD EPYC).", "r²SCAN single point, 2 runs (52 atoms): 7 s (24 k-points) and 14 s (90 k-points) on 16 vCPUs (AMD EPYC).", "r²SCAN single point with band energies, 2 runs (52 atoms, 24 k-points): 14 s (bands at 22 k-points) and 17 s (bands at 56 k-points) on 16 vCPUs (AMD EPYC).", "r²SCAN+SOC single point with band energies (52 atoms, 24 k-points, with a search for the band edges over many further k-points): 18 s on 16 vCPUs (AMD EPYC).", "Together these used 24 vCPU-minutes.", "Of these, the runs added for a study of the band edges with spin–orbit coupling (methods run: r²SCAN, r²SCAN+SOC) used 19 vCPU-minutes.", "A calculation may also rest on runs that weren't added for it."]}}